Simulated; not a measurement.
{"formula": "CrSbS3", "space_group": "Pnma", "property": "magnetic ordering temperature, exchange couplings and magnons", "method": {"name": "r²SCAN+rVV10 fit to collinear orders' energies, with a classical Monte Carlo", "program": "The DFT code and UppASD 6.0.2", "known_error": "On insulators in our tests, it came within a quarter of the measured ordering temperature for 8 of 17, and was mostly too high."}, "notes": ["The couplings are from the energies of collinear orders, with the relaxed crystal held. 18 runs were made, in cells of up to 60 atoms. The k-meshes have 36 to 72 points.", "The Curie–Weiss temperature is much rougher than an ordering temperature, and can have the wrong sign where couplings compete.", "A coupling's neighbours are the number of such pairs that an atom of its first site has, on average.", "With the same couplings, quantum spins S would have mean-field and Curie–Weiss temperatures (S + 1)/S times as large as these classical ones.", "For Cr, Mn, Fe and Ni, r²SCAN's couplings are about 1.2 to 2.2 times too strong (judging by Alaei et al., arXiv:2504.15764). Classical spins order too low, which partly hides that in the temperature.", "The values leave out spin–orbit coupling.", "The remaining notes are on the crystal's structure and ground state.", "Without a U, the gap in r²SCAN+rVV10 of a compound with moments on an open d shell can be several times too narrow.", "r²SCAN+rVV10 can choose the wrong magnetic order, or give one to a crystal that really has none."], "caution": "Some of these results are doubtful; see the notes after them.", "structure": {"cell": {"a": 8.773, "b": 3.632, "c": 12.758}, "sites": [["Cr", "4c", 0.157, 0.25, 0.0451], ["Sb", "4c", 0.0262, 0.25, 0.6623], ["S", "4c", 0.1719, 0.25, 0.4884], ["S", "4c", 0.2881, 0.25, 0.2122], ["S", "4c", 0.4996, 0.25, 0.606]], "relaxed_in": "r²SCAN+rVV10", "starting_structure": "a calculated one from the Materials Project"}, "values": {"curie_temperature_K": 73, "mean_field_temperature_K": 194, "curie_weiss_temperature_K": 194, "model_keeps_the_order": true, "magnon_bandwidth_meV": 56, "spin_wave_stiffness_meV_Å2": 24, "exchange_stiffness_pJ_per_m": 0.28, "mean_spins_with_what_they_induce_μB": {"Cr": 3.0}, "chief_couplings": [{"pair": "Cr–Cr", "distance_Å": 3.49, "neighbours": 2, "J_meV": 10.5}, {"pair": "Cr–Cr", "distance_Å": 3.63, "neighbours": 2, "J_meV": 14.4}, {"pair": "Cr–Cr", "distance_Å": 6.21, "neighbours": 2, "J_meV": 0.21}, {"pair": "Cr–Cr", "distance_Å": 6.39, "neighbours": 2, "J_meV": -0.27}, {"pair": "Cr–Cr", "distance_Å": 6.83, "neighbours": 4, "J_meV": 1.3}, {"pair": "Cr–Cr", "distance_Å": 6.83, "neighbours": 2, "J_meV": 0.09}, {"pair": "Cr–Cr", "distance_Å": 7.26, "neighbours": 2, "J_meV": -1.4}, {"pair": "Cr–Cr", "distance_Å": 7.73, "neighbours": 4, "J_meV": -0.5}]}, "measured": ["The measured magnetic order is antiferromagnetic, in a C-type pattern, at 4 K, by neutron diffraction, on a powder (Wu et al., Advanced Science, 2026).", "The measured Néel temperature is about 90 K, by magnetic susceptibility, on a powder (Wu et al., Advanced Science, 2026).", "A real order can be non-collinear, or repeat over a longer distance than any of the few arrangements that are calculated."], "ground_state": {"method": "r²SCAN+rVV10", "program": "dft", "energy_above_hull_meV_per_atom": 0, "magnetic_order": "ferromagnetic"}, "notes_on_the_results": {"notes": ["They are fitted to E = −Σ J e·e over pairs of unit vectors, so a positive J favours parallel spins. There are 8 couplings, out to 7.7 Å, which take in those of longer bonds. The fit misses the energies by 0.10 meV per spin, where those energies span 42 meV per spin.", "All of one atom's couplings add up to: Cr +50.2 meV.", "In the model this order is stable against every small turn, so no spiral, canting or other order lies lower.", "In one direction its order has next to no stiffness, since its layers or chains are hardly coupled or since couplings cancel, and a lone layer or chain of such spins never quite orders. So the Monte Carlo's figure is only an estimate: the temperature at which the order spreads across the finite sample that was simulated, or across one of its layers. Whether and where the real crystal orders would depend on its anisotropy and on quantum fluctuations, which are left out.", "The magnons are from linear spin-wave theory without anisotropy. Their stiffness is the geometric mean of three principal values that run from 3.2 to 100 meV Å²."]}, "run_times": {"this_property": ["r²SCAN+rVV10 single point, 11 runs (spin-polarised): from 78 s (20 atoms, 72 k-points) to 5.8 min (40 atoms, 40 k-points) on 4 vCPUs (Intel Xeon), summing to 29 min.", "r²SCAN+rVV10 single point, 7 runs (spin-polarised): from 61 s (40 atoms, 48 k-points) to 6.5 min (60 atoms, 36 k-points) on 16 vCPUs (Intel Xeon), summing to 28 min.", "UppASD, classical Heisenberg Monte Carlo temperature scan with the model's ground state and spin waves (4 spins and 40 couplings per cell, supercells of some thousands of spins): 34 s on 16 vCPUs (AMD EPYC).", "Together these used 9.4 vCPU-hours."]}}